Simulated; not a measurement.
{"formula": "Rb2CeTeO6", "space_group": "Fm-3m", "property": "refractive index and optical absorption", "method": {"name": "r²SCAN by independent particles, moved to HSE06's gap, without excitons, local fields, phonons or spin–orbit coupling", "program": "dft", "known_error": "In our tests on 54 crystals with direct gaps over 1.2 eV, it missed the refractive index measured below the gap by 3% on average, while Abbe numbers were about a quarter too high, and absorption near the edge was often only half the measured."}, "notes": ["If p, d or f levels of Te form a band edge, spin–orbit coupling mixes them, which can brighten a weak or forbidden transition, though not one that parity forbids. r²SCAN misplaces the f levels of Ce, so the transitions from or to them are unreliable.", "The onsets share the error of HSE06's gap. In our three tests on gaps that end in an empty f level, HSE06 without spin–orbit coupling lay 0 to 1.1 eV above the measured optical gap.", "The remaining notes are on the crystal's structure and ground state.", "The gap in r²SCAN is typically 20 to 30% too narrow, by our tests."], "caution": "Some of these results are doubtful; see the notes after them.", "values": {"refractive_index_at_long_wavelengths": 2.0, "electronic_permittivity": 4.01, "refractive_index_at_589_nm": 2.08, "abbe_number": 16, "onset_of_direct_absorption_at_1_per_μm_eV": 3.47, "onset_above_band_gap_eV": 0.36, "onset_of_direct_absorption_at_10_per_μm_eV": 3.51, "direct_absorption_at_589_nm_per_μm": 0, "efficiency_of_an_ideal_solar_cell_0.5_μm_thick_by_direct_absorption_percent": 1.3}, "structure": {"cell": {"a": 8.408}, "sites": [["Rb", "8c", 0.25, 0.25, 0.25], ["Ce", "4a", 0, 0, 0], ["Te", "4b", 0.5, 0.5, 0.5], ["O", "24e", 0.2685, 0, 0]], "relaxed_in": "r²SCAN", "starting_structure": "a calculated one from the Alexandria database"}, "ground_state": {"method": "r²SCAN", "program": "dft", "energy_above_hull_meV_per_atom": 0, "magnetic_order": "none"}, "notes_on_the_results": {"notes": ["Every transition is moved up by 1.53 eV, which makes the least direct gap 3.29 eV, as in HSE06. The band gap in HSE06 is 3.11 eV, and without phonons nothing is absorbed between the two.", "The transition across r²SCAN's least direct gap, at Γ, is forbidden or nearly so: its Kane energy 2|p|²/m is under 0.01 eV. No transition at that point up to 3.0 eV higher has a mean Kane energy of 1 eV.", "Up to 10 eV, the mean ε₂, smoothed by 0.1 eV, has 5 peaks, of which the lowest in energy and the most prominent are 2.6 at 3.7 eV, 3.5 at 5.0 eV, 2.9 at 8.4 eV and 3.9 at 9.4 eV.", "Sunlight (AM1.5G) offers 1.3 mA/cm² above the band gap of 3.11 eV, of which a film 500 nm thick on a mirror, with no reflection at its front, absorbs 0.5 by direct transitions. With only the radiative loss of a perfect absorber with that gap, a film's efficiency would be 1.3%.", "Spin–orbit coupling, which is left out, narrows the least direct gap by 0.11 eV, and may move the onsets by as much."]}, "run_times": {"this_property": ["HSE06 single point (10 atoms, 4×4×4 k-mesh): 12 s on 16 vCPUs (Intel Xeon).", "r²SCAN single point with independent-particle optics (10 atoms, 5×5×5 k-mesh, 85 bands, k·p interpolation between the k-points): 20 s on 4 vCPUs (Intel Xeon).", "r²SCAN single point with independent-particle optics (10 atoms, 5×5×5 k-mesh, 1 k-point for the optics, 28 empty bands): 8 s on 4 vCPUs (Intel Xeon).", "Together these used 5.1 vCPU-minutes."]}}